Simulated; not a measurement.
{"material": "Y₅Ge₃ on 3C-SiC(110)", "family": "contacts to silicon carbide", "design": {"semiconductor": "3C-SiC", "face": "(110)", "contact": "Y5Ge3"}, "name": "Y₅Ge₃ on 3C-SiC(110)", "semiconductor": "3C-SiC", "semiconductor_face": "(110)", "contact": "Y5Ge3", "contact_structure": "Mn₅Si₃ type", "contact_space_group": "P6_3/mcm", "spin": "none, so any magnetic order is left out", "terminating_element": null, "segregated_element": null, "method": "Periodic cells of alternating semiconductor and contact, each with two interfaces and its own orientation of the contact, which takes the strain. The learned potential PET-MAD chose each cell's endings and arrangement. Our DFT code then relaxed all but the semiconductor's middle in r²SCAN (PAW, 480 eV). A barrier joins r²SCAN's Fermi level to the bulk's HSE06 band edges through the electrostatic potential in that middle, with spin–orbit coupling in the valence edge. It and the interface energy are means of the cell's two interfaces. The interface energy is against the bulk semiconductor and the strained contact, whose strain energy is the learned potential's, at the chemical potentials given, which are in the middle of any range that is left free, and against the pure element for any added atoms. That with no reservoir has each cell at the potentials that favour it least, of those that the two crystals allow. A relaxation has settled once its forces are under 0.12 eV/Å and the next step promises under 0.03 eV, or once they are under 0.35 eV/Å and two steps have gained under 0.03 eV.", "check_against_measurements": {"summary": "This method failed its comparison with measurements on such contacts. Against 8 published barriers of cleanly laid or reacted contacts on bare 6H-SiC, it was 0.39 eV off (root mean square), and 0.18 eV too high on average. Seven more, on oxygen-covered 3C-SiC, were 0.71 eV too low. Over all 15, the difference between two contacts was 0.51 eV off, which is worse than the 0.41 eV of predicting none, and had the right sign in only 12 of 23 pairs that differ by 0.2 eV or more. Most compounds, and interface energies, are unchecked. The calculated gaps are 0.11 to 0.14 eV under the measured ones in Hara's thesis (Kyoto University). So these values are this method's, and aren't known to be a real contact's.", "properties": {}}, "notes": ["with one cell, the barrier is that of the arrangement found, and another search could give a different one", "every interface is clean and at 0 K; the search lets the outer 3 to 4 Å of each crystal mix, which for a reactive metal can take up most or all of the contact, as that may be only 11 Å thick", "the search is short and can miss the lowest arrangement, and the barriers have no image lowering or band bending", "the k-mesh is shifted to leave out the zone's centre, so states at a band's very edge aren't sampled; a negative barrier means that the Fermi level lies in the band, and its size is rough", "VASP supplied the band edges' small steps from the k-mesh to the true extrema, and the spin–orbit shift"], "electron_barrier_eV": 0.51, "hole_barrier_eV": 1.71, "hse06_band_gap_eV": 2.22, "interface_energy_J_per_m2": 1.64, "interface_energy_with_no_reservoir_J_per_m2": 2.56, "values_are": "means over the cells", "cells_without_a_result": 0, "barrier_standard_error_eV": 0.27, "barrier_standard_error_is": "from the 0.27 eV by which such a contact's cells usually scatter", "chemical_potentials_against_the_elements_eV": {"Si": -0.36, "C": -0.36, "Y": -0.76, "Ge": -1.27}, "cells": [{"contact_face": "(10-10)", "contact_strains_percent": [2.5, -4.4], "area_angstrom2": 53.6, "formula": "C48Ge8Si51Y20", "electron_barrier_eV": 0.51, "hole_barrier_eV": 1.71, "interface_energy_J_per_m2": 1.64, "rough_electron_barriers_at_the_semiconductors_upper_and_lower_faces_from_the_field_in_its_middle_eV": [0.62, 0.4], "k_mesh": [4, 4, 1], "largest_force_eV_per_angstrom": 0.18, "relaxation_settled": true, "thickest_mixed_layer_angstrom": 0.0, "contact_atoms": 28, "contact_atoms_over_3.6_angstrom_from_the_semiconductors": 17, "structure_from_the_learned_potential": {"lattice_angstrom": [[6.157, 0.0, 0.0], [0.0, 8.707, 0.0], [1.536, 2.274, 33.016]], "species": ["Y", "Y", "Ge", "Ge", "Y", "Y", "Y", "Y", "Si", "Si", "C", "C", "C", "C", "Si", "Si", "Si", "Si", "Si", "Si", "C", "C", "Si", "C", "C", "Si", "Si", "C", "Si", "C", "Si", "C", "Si", "C", "Si", "C", "Si", "C", "Si", "C", "Si", "C", "Si", "C", "Si", "C", "Si", "C", "Si", "C", "Si", "C", "Si", "C", "Si", "C", "Si", "C", "Si", "C", "Si", "C", "Si", "C", "Si", "C", "Si", "C", "Si", "C", "Si", "C", "Si", "C", "Si", "C", "Si", "C", "Si", "C", "Si", "C", "Si", "C", "Si", "C", "Si", "C", "Si", "C", "Si", "C", "C", "Si", "Si", "C", "C", "Si", "Si", "Si", "C", "C", "Si", "Si", "C", "C", "Si", "Y", "Y", "Y", "Y", "Ge", "Y", "Ge", "Y", "Y", "Y", "Y", "Y", "Ge", "Ge", "Ge", "Ge", "Y", "Y", "Y", "Y"], "cartesian_positions_angstrom": [[-0.003, 1.994, -12.954], [3.078, 6.33, -12.945], [3.08, 0.796, -12.928], [0.0, 7.457, -12.865], [3.076, 2.968, -10.89], [6.16, 5.289, -10.698], [1.552, 8.554, -10.453], [4.606, 8.552, -10.45], [3.076, 5.813, -10.268], [0.001, 2.381, -10.243], [-0.001, 7.508, -8.619], [-0.001, 3.316, -8.483], [3.079, 7.748, -8.447], [3.077, 3.276, -8.438], [1.636, 6.551, -8.379], [4.522, 6.548, -8.379], [1.572, 2.254, -8.37], [4.582, 2.254, -8.372], [-0.001, 8.649, -7.0], [-0.0, 4.386, -6.962], [4.646, 1.06, -6.932], [1.51, 1.059, -6.932], [3.078, 4.332, -6.938], [1.555, 5.435, -6.906], [4.601, 5.434, -6.905], [3.079, 0.032, -6.912], [4.612, 6.536, -5.37], [3.078, 3.252, -5.391], [4.63, 2.176, -5.382], [3.079, 7.628, -5.386], [1.545, 6.537, -5.37], [6.157, 3.279, -5.413], [1.527, 2.176, -5.382], [6.157, 7.615, -5.415], [0.0, 0.0, -3.848], [4.618, 5.442, -3.848], [0.0, 4.354, -3.848], [4.618, 1.088, -3.848], [3.079, 0.0, -3.848], [1.539, 5.442, -3.848], [3.079, 4.354, -3.848], [1.539, 1.088, -3.848], [1.539, 2.177, -2.309], [0.0, 7.619, -2.309], [1.539, 6.531, -2.309], [0.0, 3.265, -2.309], [4.618, 2.177, -2.309], [3.079, 7.619, -2.309], [4.618, 6.531, -2.309], [3.079, 3.265, -2.309], [3.079, 4.354, -0.77], [1.539, 1.088, -0.77], [3.079, 0.0, -0.77], [1.539, 5.442, -0.77], [6.157, 4.354, -0.77], [4.618, 1.088, -0.77], [6.157, 0.0, -0.77], [4.618, 5.442, -0.77], [4.618, 6.531, 0.77], [3.079, 3.265, 0.77], [4.618, 2.177, 0.77], [3.079, 7.619, 0.77], [1.539, 6.531, 0.77], [0.0, 3.265, 0.77], [1.539, 2.177, 0.77], [0.0, 7.619, 0.77], [0.0, 0.0, 2.309], [4.618, 5.442, 2.309], [0.0, 4.354, 2.309], [4.618, 1.088, 2.309], [3.079, 0.0, 2.309], [1.539, 5.442, 2.309], [3.079, 4.354, 2.309], [1.539, 1.088, 2.309], [1.539, 2.177, 3.848], [0.0, 7.619, 3.848], [1.539, 6.531, 3.848], [0.0, 3.265, 3.848], [4.618, 2.177, 3.848], [3.079, 7.619, 3.848], [4.618, 6.531, 3.848], [3.079, 3.265, 3.848], [3.079, 4.367, 5.374], [1.54, 1.089, 5.408], [3.075, -0.008, 5.385], [1.539, 5.449, 5.405], [-0.001, 4.367, 5.375], [4.618, 1.079, 5.383], [0.004, -0.008, 5.386], [4.618, 5.449, 5.394], [4.617, 2.196, 6.907], [3.085, 3.274, 6.904], [6.15, 3.273, 6.906], [1.539, 2.222, 6.937], [4.617, 6.499, 6.961], [3.073, 7.572, 6.943], [0.005, 7.572, 6.944], [1.539, 6.474, 6.992], [6.109, 0.117, 8.326], [3.125, 0.114, 8.327], [4.616, 1.164, 8.408], [1.538, 1.137, 8.427], [3.123, 4.313, 8.459], [6.114, 4.311, 8.462], [4.619, 5.455, 8.507], [1.54, 5.386, 8.562], [1.54, 0.248, 10.159], [0.002, 6.466, 10.274], [3.076, 6.467, 10.281], [1.54, 3.132, 10.654], [4.619, 0.971, 10.781], [1.539, 5.373, 12.671], [4.616, 4.193, 12.694], [4.621, 7.38, 12.736], [1.537, 8.612, 12.828], [1.541, 3.117, 14.52], [4.615, 0.978, 14.548], [0.002, 6.391, 15.147], [3.08, 6.391, 15.147], [1.54, 0.37, 15.633], [4.621, 3.728, 15.544], [1.541, 4.728, 17.217], [4.619, 8.08, 17.227], [0.001, 2.054, 17.666], [3.076, 2.052, 17.67], [1.536, 7.482, 18.297], [4.614, 5.325, 18.247]]}, "structure_relaxed_in_r2scan": {"lattice_angstrom": [[6.157, 0.0, 0.0], [0.0, 8.707, 0.0], [1.539, 2.313, 32.943]], "species": ["Y", "Y", "Ge", "Ge", "Y", "Y", "Y", "Y", "Si", "Si", "C", "C", "C", "C", "Si", "Si", "Si", "Si", "Si", "Si", "C", "C", "Si", "C", "C", "Si", "Si", "C", "Si", "C", "Si", "C", "Si", "C", "Si", "C", "Si", "C", "Si", "C", "Si", "C", "Si", "C", "Si", "C", "Si", "C", "Si", "C", "Si", "C", "Si", "C", "Si", "C", "Si", "C", "Si", "C", "Si", "C", "Si", "C", "Si", "C", "Si", "C", "Si", "C", "Si", "C", "Si", "C", "Si", "C", "Si", "C", "Si", "C", "Si", "C", "Si", "C", "Si", "C", "Si", "C", "Si", "C", "Si", "C", "C", "Si", "Si", "C", "C", "Si", "Si", "Si", "C", "C", "Si", "Si", "C", "C", "Si", "Y", "Y", "Y", "Y", "Ge", "Y", "Ge", "Y", "Y", "Y", "Y", "Y", "Ge", "Ge", "Ge", "Ge", "Y", "Y", "Y", "Y"], "cartesian_positions_angstrom": [[0.001, 2.054, -12.954], [3.079, 6.223, -12.925], [3.079, 0.767, -12.884], [-0.0, 7.489, -12.839], [3.079, 2.99, -10.891], [6.157, 5.242, -10.692], [1.553, 8.571, -10.444], [4.604, 8.571, -10.445], [3.078, 5.783, -10.232], [0.0, 2.335, -10.232], [0.0, 7.501, -8.622], [-0.0, 3.33, -8.496], [3.078, 7.751, -8.426], [3.079, 3.284, -8.449], [1.646, 6.536, -8.384], [4.511, 6.537, -8.384], [1.581, 2.228, -8.409], [4.576, 2.227, -8.409], [-0.0, 8.655, -6.996], [-0.0, 4.379, -6.972], [4.645, 1.069, -6.927], [1.511, 1.069, -6.927], [3.079, 4.331, -6.941], [1.554, 5.433, -6.899], [4.603, 5.433, -6.899], [3.078, 0.044, -6.909], [4.612, 6.537, -5.375], [3.078, 3.252, -5.389], [4.632, 2.178, -5.388], [3.078, 7.632, -5.378], [1.544, 6.537, -5.375], [6.157, 3.283, -5.408], [1.524, 2.178, -5.388], [6.157, 7.614, -5.407], [0.0, 0.0, -3.848], [4.618, 5.442, -3.848], [0.0, 4.354, -3.848], [4.618, 1.088, -3.848], [3.079, 0.0, -3.848], [1.539, 5.442, -3.848], [3.079, 4.354, -3.848], [1.539, 1.088, -3.848], [1.539, 2.177, -2.309], [0.0, 7.619, -2.309], [1.539, 6.531, -2.309], [0.0, 3.265, -2.309], [4.618, 2.177, -2.309], [3.079, 7.619, -2.309], [4.618, 6.531, -2.309], [3.079, 3.265, -2.309], [3.079, 4.354, -0.77], [1.539, 1.088, -0.77], [3.079, 0.0, -0.77], [1.539, 5.442, -0.77], [6.157, 4.354, -0.77], [4.618, 1.088, -0.77], [6.157, 0.0, -0.77], [4.618, 5.442, -0.77], [4.618, 6.531, 0.77], [3.079, 3.265, 0.77], [4.618, 2.177, 0.77], [3.079, 7.619, 0.77], [1.539, 6.531, 0.77], [0.0, 3.265, 0.77], [1.539, 2.177, 0.77], [0.0, 7.619, 0.77], [0.0, 0.0, 2.309], [4.618, 5.442, 2.309], [0.0, 4.354, 2.309], [4.618, 1.088, 2.309], [3.079, 0.0, 2.309], [1.539, 5.442, 2.309], [3.079, 4.354, 2.309], [1.539, 1.088, 2.309], [1.539, 2.177, 3.848], [0.0, 7.619, 3.848], [1.539, 6.531, 3.848], [0.0, 3.265, 3.848], [4.618, 2.177, 3.848], [3.079, 7.619, 3.848], [4.618, 6.531, 3.848], [3.079, 3.265, 3.848], [3.079, 4.369, 5.381], [1.539, 1.092, 5.403], [3.073, -0.009, 5.39], [1.539, 5.447, 5.401], [-0.001, 4.369, 5.381], [4.618, 1.077, 5.376], [0.006, -0.009, 5.39], [4.618, 5.451, 5.384], [4.618, 2.203, 6.891], [3.086, 3.273, 6.896], [6.149, 3.273, 6.896], [1.539, 2.222, 6.936], [4.618, 6.496, 6.964], [3.07, 7.575, 6.94], [0.009, 7.575, 6.94], [1.539, 6.463, 7.007], [6.095, 0.097, 8.35], [3.141, 0.097, 8.35], [4.618, 1.174, 8.384], [1.539, 1.156, 8.433], [3.146, 4.275, 8.493], [6.09, 4.275, 8.493], [4.618, 5.454, 8.502], [1.539, 5.349, 8.58], [1.539, 0.206, 10.118], [-0.001, 6.477, 10.269], [3.08, 6.478, 10.269], [1.539, 3.125, 10.644], [4.618, 1.132, 10.731], [1.539, 5.434, 12.655], [4.618, 4.216, 12.621], [4.618, 7.402, 12.672], [1.539, 8.658, 12.825], [1.54, 3.169, 14.473], [4.618, 1.027, 14.477], [-0.007, 6.436, 15.124], [3.086, 6.436, 15.124], [1.539, 0.406, 15.617], [4.618, 3.78, 15.509], [1.54, 4.76, 17.153], [4.618, 8.139, 17.172], [0.0, 2.098, 17.642], [3.078, 2.098, 17.642], [1.54, 7.553, 18.252], [4.618, 5.338, 18.192]]}}], "notes_on_the_results": {"notes": ["the search could add or remove atoms at the chemical potentials given, as if from a reservoir, and the interface energy includes what that gained; had the two crystals been their only source, with pure elements left over, the same cells would give 2.56 J/m², or less if those elements reacted in turn"]}, "run_times": ["structure search with the learned potential PET-MAD (127 atoms): 968 s on 16 vCPUs (AMD EPYC).", "r²SCAN relaxation in our DFT code (127 atoms): 145 s on 16 vCPUs (Intel Xeon).", "r²SCAN single point in our DFT code (127 atoms): 340 s on 16 vCPUs (Intel Xeon)."]}